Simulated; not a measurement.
{"formula": "Ba8SrIn4N", "space_group": "I4/m", "property": "magnetic ground state among collinear orders", "method": {"name": "r²SCAN", "program": "dft", "known_error": "On metals with no moment on V to Ni or in an f shell in our tests, it told rightly whether a magnet has a net moment or is an antiferromagnet in 4 of 7, gave moments to 7 of 18 that have no magnetic order, and made weak magnets' moments several times too large. Its competing phases and elements may have used any of our builds. Put on one zero, their energies agreed within 0.13 meV per atom in nine of ten, but about one magnetic run in fifty ended in another state."}, "notes": ["The moments are spins alone, and a site's is that within a sphere whose radius is about 0.4 of its atom's shortest bond."], "caution": "Some of these results are doubtful; see the notes after them.", "values": {"magnetic_order": "antiferromagnetic", "kind_of_order_is_decided_in_this_method": true, "net_moment_μB_per_formula_unit": 0.0, "site_moments_μB": {"In": [0.25, -0.25]}, "list_of_orders": [{"order": "the ground state's order (spins opposed in none of the In–In pairs at 4.98 Å and all at 5.17 Å)", "energy_meV_per_magnetic_atom": -14.7}, {"order": "spins opposed in none of the In–In pairs at 4.98 Å and half at 5.17 Å", "energy_meV_per_magnetic_atom": -5.4}, {"order": "spins opposed in all of the In–In pairs at 4.98 Å and half at 5.17 Å (0.2 μB on only half of the In)", "energy_meV_per_magnetic_atom": -0.5}, {"order": "parallel spins (0.1 μB on In)", "energy_meV_per_magnetic_atom": 0}]}, "structure": {"cell": {"a": 14.073, "c": 5.848}, "sites": [["Ba", "8h", 0.1132, 0.3592, 0], ["Ba", "8h", 0.3323, 0.5868, 0], ["Sr", "2a", 0, 0, 0], ["In", "8h", 0.1098, 0.7634, 0], ["N", "2b", 0, 0, 0.5]], "relaxed_in": "r²SCAN", "starting_structure": "a calculated one, made by putting other elements into a structure from the Materials Project or the Crystallography Open Database and relaxing it with the learned potential PET-OMat"}, "ground_state": {"method": "r²SCAN", "program": "dft", "energy_above_hull_meV_per_atom": 24}, "notes_on_the_results": {"notes": ["By their coarse meshes of k-points, the list's energies can be several meV off.", "Spins are parallel out to 4.93 Å, and opposed in all of the In–In pairs at 5.19 Å and in none at 5.85 Å. The spins form (110) layers 2.2 to 3.1 Å apart, two up and two down. Only some starts reach its moments, and DFT often gives such a metal moments that the real one lacks, so this one's may not be real.", "This is the lowest state found from 11 collinear starts. The list's distances and energies, per In, are from rougher runs with fewer k-points, on the structure relaxed from parallel spins. With the two compared states relaxed and with the full k-points, this state lies 17.7 meV per In below parallel spins. The list leaves out the state without moments, which lies at +2.2."]}}